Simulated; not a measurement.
{"formula": "CH3O3PSn", "space_group": "P2_1/c", "property": "electric field gradients and quadrupole couplings", "method": {"name": "r²SCAN+rVV10", "program": "dft", "known_error": "In our tests on 74 crystals, 83 quadrupole couplings of various elements lay typically 10% from the measured ones, and within 25% four times in five, though small ones can be far off."}, "notes": ["The gradients are for atoms at rest. Vzz is the tensor's principal value of largest size. A coupling is the size of eQVzz/h, for the isotope's tabulated quadrupole moment Q (Stone, IAEA, INDC(NDS)-0833, 2021). A site's number counts its element's sites in the structure's order.", "Spin–orbit coupling is left out, which can move the gradients at and beside Sn. In our tests it moved some heavy elements' by next to nothing, and Bi's in Bi₂Se₃ by over half.", "Our tests had no ²H. Where water or a CH₃, NH₃ or NH₄ group turns, a measured coupling is an average, and can be far smaller.", "The remaining notes are on the crystal's structure and ground state.", "The gap in r²SCAN+rVV10 is typically 20 to 30% too narrow, by our tests."], "caution": "Some of these results are doubtful; see the notes after them.", "structure": {"cell": {"a": 4.56, "b": 15.077, "c": 6.539, "beta": 100.24}, "sites": [["Sn", "4e", 0.0681, 0.1617, 0.2743], ["H", "4e", 0.2978, 0.5372, 0.6154], ["H", "4e", 0.366, 0.0276, 0.7013], ["H", "4e", 0.3891, 0.1047, 0.9106], ["C", "4e", 0.4882, 0.5738, 0.6996], ["P", "4e", 0.3633, 0.6581, 0.8548], ["O", "4e", 0.151, 0.7176, 0.7063], ["O", "4e", 0.2125, 0.6123, 0.0179], ["O", "4e", 0.3613, 0.212, 0.5409]], "relaxed_in": "r²SCAN+rVV10", "starting_structure": "a measured one from the Crystallography Open Database"}, "values": {"sites": {"Sn": {"Vzz_1e21_V_per_m2": -26.9, "asymmetry": 0.16}, "H1": {"Vzz_1e21_V_per_m2": 2.84, "asymmetry": 0.0, "isotope": "2H", "quadrupole_coupling_size_MHz": 0.196, "highest_NQR_line_MHz": 0.147}, "H2": {"Vzz_1e21_V_per_m2": 2.72, "asymmetry": 0.02, "isotope": "2H", "quadrupole_coupling_size_MHz": 0.188, "highest_NQR_line_MHz": 0.142}, "H3": {"Vzz_1e21_V_per_m2": 2.78, "asymmetry": 0.0, "isotope": "2H", "quadrupole_coupling_size_MHz": 0.192, "highest_NQR_line_MHz": 0.144}, "C": {"Vzz_1e21_V_per_m2": -0.21, "asymmetry": 0.81}, "P": {"Vzz_1e21_V_per_m2": -2.9, "asymmetry": 0.12}, "O1": {"Vzz_1e21_V_per_m2": 9.62, "asymmetry": 0.46, "Vzz_axis": "at 13° to its shortest bond (to P)", "isotope": "17O", "quadrupole_coupling_size_MHz": 5.96, "highest_NQR_line_MHz": 1.72}, "O2": {"Vzz_1e21_V_per_m2": 9.01, "asymmetry": 0.25, "Vzz_axis": "towards a neighbouring P", "isotope": "17O", "quadrupole_coupling_size_MHz": 5.58, "highest_NQR_line_MHz": 1.65}, "O3": {"Vzz_1e21_V_per_m2": 8.38, "asymmetry": 0.68, "Vzz_axis": "at 14° to its shortest bond (to P)", "isotope": "17O", "quadrupole_coupling_size_MHz": 5.19, "highest_NQR_line_MHz": 1.45}}}, "ground_state": {"method": "r²SCAN+rVV10", "program": "dft", "energy_above_hull_meV_per_atom": 0, "magnetic_order": "none"}, "notes_on_the_results": {"notes": ["By Löwdin's projections, O1's p orbital along the axis of Vzz holds 1.52 electrons, and the two across it 1.79 each on average; O2's p orbital along the axis of Vzz holds 1.53 electrons, and the two across it 1.79 each on average; O3's p orbital along the axis of Vzz holds 1.53 electrons, and the two across it 1.77 each on average. These counts move charge from anions to cations, so they compare only between sites with like neighbours, and to about 0.03 electron. In our tests such counts followed large changes of a gradient, but not always those of about 10%.", "Where the asymmetry is near 1, Vzz's sign and axis say little."]}, "run_times": {"this_property": ["r²SCAN+rVV10 single point with electric field gradients (36 atoms, 96 k-points): 17 s on 16 vCPUs (AMD EPYC).", "r²SCAN+rVV10 single point (36 atoms, 96 k-points): 29 s on 16 vCPUs (AMD EPYC).", "Together these used 12 vCPU-minutes."]}}